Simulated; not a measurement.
{"formula": "Sr3VO6", "space_group": "Cmc2_1", "property": "band gap", "method": {"name": "HSE06, without phonons or spin–orbit coupling", "program": "dft", "known_error": "We have no test on such magnets, and in our tests on 44 magnetic insulators of 3d metals HSE06 missed the measured gap by 0.7 eV on average."}, "notes": ["Whether the gap is direct is judged in the zone of the magnetic cell, which is twice as large as the crystal's primitive cell and folds its bands.", "The remaining notes are on the crystal's structure and ground state.", "r²SCAN can choose the wrong magnetic order, or give one to a crystal that really has none."], "caution": "The crystal's structure or ground state is in some doubt; see the notes after the results.", "structure": {"cell": {"a": 9.894, "b": 12.389, "c": 5.439}, "sites": [["Sr", "4a", 0, 0.1039, 0], ["Sr", "8b", 0.1938, 0.3912, 0.0339], ["V", "4a", 0, 0.3047, 0.5765], ["O", "4a", 0, 0.2939, 0.2601], ["O", "4a", 0, 0.4352, 0.6798], ["O", "8b", 0.1382, 0.2445, 0.7071], ["O", "8b", 0.1626, 0.0091, 0.2682]], "relaxed_in": "r²SCAN", "starting_structure": "a calculated one from the Alexandria database"}, "values": {"band_gap_eV": 2.32, "gap_type": "direct", "least_direct_gap_eV": 2.32, "sizes_of_the_largest_moments_within_atomic_spheres_μB": {"O": 0.48}}, "ground_state": {"method": "r²SCAN", "program": "dft", "energy_above_hull_meV_per_atom": 79, "band_gap_eV": 1.38, "magnetic_order": "antiferromagnetic"}, "notes_on_the_results": {"notes": ["The remaining notes are on the crystal's structure and ground state.", "In its magnetic order, a distortion strains the crystal by up to 0.4% and shifts atoms by up to 0.08 Å, which is averaged out in the structure that is given."]}, "run_times": {"this_property": ["HSE06 single point with band energies (40 atoms, 16 k-points, bands at 1 k-point, spin-polarised): 7.5 min on 32 vCPUs (AMD EPYC)."]}}